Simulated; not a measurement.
{"series": "XPS lines: Cl on the dangling bonds in a stack of HfO₂/SiO₂ on Si₀.₇₅Ge₀.₂₅(001)", "what_changes": "the site. The atom with the hole differs too, as each member says", "about": "These values are gathered from the members' own records, and the series may have further members that aren't given here. A pair of members is compared in the methods that have both. The methods disagree on it if two put it in opposite orders, each by more than any stated margin, and it's otherwise too close to tell if one is within that margin. Signs are counted likewise. A percentage is null where the mean size is within the margin. Agreement between methods doesn't show that they're right.", "quantities": [{"quantity": "the added atom's Cl 2p₃/₂ binding energy from the valence edge of Si₀.₇₅Ge₀.₂₅, in eV, with the defect in charge 0", "methods_and_checks": ["XPS binding energies by ΔSCF in VASP 6.6.1, with plane waves to 420 eV and PAW potentials, in the screened hybrid HSE06, the meta-GGA r²SCAN and the GGA PBEsol, each self-consistent. A binding energy is the total energy with one core electron taken from one atom, less the ground state's, with the atoms held. The valence electrons relax about the hole. The hole is spherical and has no spin, and the other core electrons are frozen, so there are no multiplets, spin–orbit splittings, satellites or widths. The structures were relaxed beforehand in our DFT code's HSE06. The runs have the one k-point (¼, ¼, ¼). The electron leaves the cell, and the hole's periodic images are removed by this study's own solution of Komsa and Pasquarello's model, with the layers' calculated optical permittivities. That leaves a lone hole at its nearest interface, with the thick layer on each side going on for ever, and with any layer of under 8.5 Å between them as it is. No layer has free carriers. The defect has the lowest form that a search found near its site, from starts that were built by rule or proposed by learned potentials. It's named as it was built, and its bonds show what it became. Only a few of the added and near atoms have a hole. Most near ones were picked for a bond to an added atom or for the largest change of their potential in our DFT code, so they aren't typical. Each charge has the spin that a search for lower electronic states found in our DFT code, and keeps it with the hole. Of the charges that stayed at the defect, those given are up to three that HSE06 has lowest as the Fermi level crosses the gap of Si₀.₇₅Ge₀.₂₅, with the one at its top, and the neutral one of a bare O vacancy. None under −4 was tried, and those over +4 only for some impurities and added protons. The defect's own images are removed by that model too, with static permittivities, and its cell is lined up with the clean stack at the far atoms. Each binding energy is calculated as a difference from the same line in a gas, and put on an absolute scale by the measured Cl 2p₃/₂ at 207.22 eV in HCl (as given in Jolly, Lawrence Berkeley Laboratory report LBL-2565, 1974, on an old scale that is probably about 0.2 eV low). A shift uses no measured value. The valence edge of Si₀.₇₅Ge₀.₂₅ is its bulk's, at the layer's middle in the clean stack, in each functional's own bands, and a crystal's includes spin–orbit coupling. Its distance from this cell's last filled level is our DFT code's, with r²SCAN's for PBEsol. A measurement from the Fermi level is higher by that level's height over the edge. Against measurements, this study's HSE06 values (r²SCAN's at metals) were off on average by 0.32 eV (28.4%) in 55 shifts of atoms at interfaces or defects (with the right sign in 50 of the 51 of 0.3 eV or more), 0.33 eV (12.1%) in 16 shifts between layers (with the right sign in 16 of the 16 of 0.3 eV or more) and 0.42 eV (42% of a typical shift of 1 eV) in 38 lines counted from another element's or from a metal's Fermi level. Our marks are 25% with nine right signs in ten for each of the first two groups, and 0.5 eV for the third. By those, the first misses. Without GeO₂'s values, whose miss led us to change Ge's PAW file, the first group was 0.29 eV (26.6%) off, and the first misses. 49 more measured values have no calculated one. A measured peak's assignment to a bonding is itself often inferred, and some were measured on another shell, as Ga's and Ge's 3d. As a test of the frozen core, HSE06's shifts between gas molecules were set against all-electron ΔSCF in PySCF: Cl 2p was, on average over 2 shifts, 0.04 eV (4%) too large. Each value is one atom's, in one small model, and atoms of one bonding differ by a few tenths of an eV in a glass. The core is frozen but for the hole."], "members": [{"member": "a dangling bond on Si, backed by two Ge and one O, with Cl (built at H114), 0.5 Å into the amorphous SiO₂ from interface 4: Cl290, added, with bonds to one Si", "HSE06": 199.02, "r²SCAN": 199.3, "PBEsol": 199.36}, {"member": "a dangling bond on Si, backed by two Ge and one Si, with Cl (built at H116), 0.1 Å into the Si₀.₇₅Ge₀.₂₅ from interface 4: Cl290, added, with bonds to one Si", "HSE06": 198.59, "r²SCAN": 198.86, "PBEsol": 198.97}, {"member": "a dangling bond on Si, backed by two Si and one Ge, with Cl (built at H104), 0.5 Å into the amorphous SiO₂ from interface 1: Cl290, added, with bonds to one Si", "HSE06": 198.67, "r²SCAN": 198.94, "PBEsol": 199.03}], "agreement": {"margin": 0.1, "all methods": {"on_each_member's_sign": {"agree": 3, "disagree": 0}, "on_each_pair's_order": {"agree": 2, "disagree": 0, "too_close_to_tell": 1}}, "r²SCAN against HSE06": {"on_each_member's_sign": {"agree": 3, "disagree": 0}, "on_each_pair's_order": {"agree": 2, "disagree": 0, "too_close_to_tell": 1}, "mean_difference": 0.273, "mean_absolute_difference_as_percent_of_the_mean_size": 0.1, "mean_absolute_difference_in_changes_between_members_as_percent_of_their_mean_size": 2.3}, "PBEsol against HSE06": {"on_each_member's_sign": {"agree": 3, "disagree": 0}, "on_each_pair's_order": {"agree": 2, "disagree": 0, "too_close_to_tell": 1}, "mean_difference": 0.36, "mean_absolute_difference_as_percent_of_the_mean_size": 0.2, "mean_absolute_difference_in_changes_between_members_as_percent_of_their_mean_size": 9.3}}}, {"quantity": "the change that the defect makes in an atom's O 1s binding energy, in eV, with the defect in charge 0", "methods_and_checks": ["XPS binding energies by ΔSCF in VASP 6.6.1, with plane waves to 420 eV and PAW potentials, in the screened hybrid HSE06, the meta-GGA r²SCAN and the GGA PBEsol, each self-consistent. A binding energy is the total energy with one core electron taken from one atom, less the ground state's, with the atoms held. The valence electrons relax about the hole. The hole is spherical and has no spin, and the other core electrons are frozen, so there are no multiplets, spin–orbit splittings, satellites or widths. The structures were relaxed beforehand in our DFT code's HSE06. The runs have the one k-point (¼, ¼, ¼). The electron leaves the cell, and the hole's periodic images are removed by this study's own solution of Komsa and Pasquarello's model, with the layers' calculated optical permittivities. That leaves a lone hole at its nearest interface, with the thick layer on each side going on for ever, and with any layer of under 8.5 Å between them as it is. No layer has free carriers. The defect has the lowest form that a search found near its site, from starts that were built by rule or proposed by learned potentials. It's named as it was built, and its bonds show what it became. Only a few of the added and near atoms have a hole. Most near ones were picked for a bond to an added atom or for the largest change of their potential in our DFT code, so they aren't typical. Each charge has the spin that a search for lower electronic states found in our DFT code, and keeps it with the hole. Of the charges that stayed at the defect, those given are up to three that HSE06 has lowest as the Fermi level crosses the gap of Si₀.₇₅Ge₀.₂₅, with the one at its top, and the neutral one of a bare O vacancy. None under −4 was tried, and those over +4 only for some impurities and added protons. The defect's own images are removed by that model too, with static permittivities, and its cell is lined up with the clean stack at the far atoms. Each binding energy is calculated as a difference from the same line in a gas, and put on an absolute scale by the measured O 1s at 539.9 eV in H₂O (as given in Huang, J. Chem. Theory Comput., 20, 7990, 2024). A shift uses no measured value. The valence edge of Si₀.₇₅Ge₀.₂₅ is its bulk's, at the layer's middle in the clean stack, in each functional's own bands, and a crystal's includes spin–orbit coupling. Its distance from this cell's last filled level is our DFT code's, with r²SCAN's for PBEsol. A measurement from the Fermi level is higher by that level's height over the edge. Against measurements, this study's HSE06 values (r²SCAN's at metals) were off on average by 0.32 eV (28.4%) in 55 shifts of atoms at interfaces or defects (with the right sign in 50 of the 51 of 0.3 eV or more), 0.33 eV (12.1%) in 16 shifts between layers (with the right sign in 16 of the 16 of 0.3 eV or more) and 0.42 eV (42% of a typical shift of 1 eV) in 38 lines counted from another element's or from a metal's Fermi level. Our marks are 25% with nine right signs in ten for each of the first two groups, and 0.5 eV for the third. By those, the first misses. Without GeO₂'s values, whose miss led us to change Ge's PAW file, the first group was 0.29 eV (26.6%) off, and the first misses. 49 more measured values have no calculated one. A measured peak's assignment to a bonding is itself often inferred, and some were measured on another shell, as Ga's and Ge's 3d. Of the shifts in the first two groups, O's 12 were 0.50 eV (32.1%) off. As a test of the frozen core, HSE06's shifts between gas molecules were set against all-electron ΔSCF in PySCF: O 1s was, on average over 15 shifts, 0.02 eV (1%) off. Each value is one atom's, in one small model, and atoms of one bonding differ by a few tenths of an eV in a glass. The core is frozen but for the hole."], "members": [{"member": "a dangling bond on Si, backed by two Ge and one O, with Cl (built at H114), 0.5 Å into the amorphous SiO₂ from interface 4: O110, 2.1 Å from the defect's centre, with bonds to two Si", "HSE06": 0.08, "r²SCAN": 0.08, "PBEsol": 0.07}, {"member": "a dangling bond on Si, backed by two Ge and one Si, with Cl (built at H116), 0.1 Å into the Si₀.₇₅Ge₀.₂₅ from interface 4: O115, 4.1 Å from the defect's centre, with bonds to two Si", "HSE06": 0.1, "r²SCAN": 0.09, "PBEsol": 0.08}, {"member": "a dangling bond on Si, backed by two Si and one Ge, with Cl (built at H104), 0.5 Å into the amorphous SiO₂ from interface 1: O201, 4.2 Å from the defect's centre, with bonds to one Hf and one Si", "HSE06": -0.11, "r²SCAN": -0.1, "PBEsol": -0.09}], "agreement": {"margin": 0.1, "all methods": {"on_each_member's_sign": {"agree": 0, "disagree": 0, "too_close_to_tell": 3}, "on_each_pair's_order": {"agree": 2, "disagree": 0, "too_close_to_tell": 1}}, "r²SCAN against HSE06": {"on_each_member's_sign": {"agree": 0, "disagree": 0, "too_close_to_tell": 3}, "on_each_pair's_order": {"agree": 2, "disagree": 0, "too_close_to_tell": 1}, "mean_difference": 0.0, "mean_absolute_difference_as_percent_of_the_mean_size": null, "mean_absolute_difference_in_changes_between_members_as_percent_of_their_mean_size": 9.5}, "PBEsol against HSE06": {"on_each_member's_sign": {"agree": 0, "disagree": 0, "too_close_to_tell": 3}, "on_each_pair's_order": {"agree": 2, "disagree": 0, "too_close_to_tell": 1}, "mean_difference": -0.00333, "mean_absolute_difference_as_percent_of_the_mean_size": null, "mean_absolute_difference_in_changes_between_members_as_percent_of_their_mean_size": 19.0}}}, {"quantity": "the change that the defect makes in an atom's Si 2p binding energy, in eV, with the defect in charge 0", "methods_and_checks": ["XPS binding energies by ΔSCF in VASP 6.6.1, with plane waves to 420 eV and PAW potentials, in the screened hybrid HSE06, the meta-GGA r²SCAN and the GGA PBEsol, each self-consistent. A binding energy is the total energy with one core electron taken from one atom, less the ground state's, with the atoms held. The valence electrons relax about the hole. The hole is spherical and has no spin, and the other core electrons are frozen, so there are no multiplets, spin–orbit splittings, satellites or widths. The structures were relaxed beforehand in our DFT code's HSE06. The runs have the one k-point (¼, ¼, ¼). The electron leaves the cell, and the hole's periodic images are removed by this study's own solution of Komsa and Pasquarello's model, with the layers' calculated optical permittivities. That leaves a lone hole at its nearest interface, with the thick layer on each side going on for ever, and with any layer of under 8.5 Å between them as it is. No layer has free carriers. The defect has the lowest form that a search found near its site, from starts that were built by rule or proposed by learned potentials. It's named as it was built, and its bonds show what it became. Only a few of the added and near atoms have a hole. Most near ones were picked for a bond to an added atom or for the largest change of their potential in our DFT code, so they aren't typical. Each charge has the spin that a search for lower electronic states found in our DFT code, and keeps it with the hole. Of the charges that stayed at the defect, those given are up to three that HSE06 has lowest as the Fermi level crosses the gap of Si₀.₇₅Ge₀.₂₅, with the one at its top, and the neutral one of a bare O vacancy. None under −4 was tried, and those over +4 only for some impurities and added protons. The defect's own images are removed by that model too, with static permittivities, and its cell is lined up with the clean stack at the far atoms. Each binding energy is calculated as a difference from the same line in a gas, and put on an absolute scale by the measured Si 2p at 107.3 eV in SiH₄ (as given in Ozaki, arXiv:1607.05544, 2016). A shift uses no measured value. The valence edge of Si₀.₇₅Ge₀.₂₅ is its bulk's, at the layer's middle in the clean stack, in each functional's own bands, and a crystal's includes spin–orbit coupling. Its distance from this cell's last filled level is our DFT code's, with r²SCAN's for PBEsol. A measurement from the Fermi level is higher by that level's height over the edge. Against measurements, this study's HSE06 values (r²SCAN's at metals) were off on average by 0.32 eV (28.4%) in 55 shifts of atoms at interfaces or defects (with the right sign in 50 of the 51 of 0.3 eV or more), 0.33 eV (12.1%) in 16 shifts between layers (with the right sign in 16 of the 16 of 0.3 eV or more) and 0.42 eV (42% of a typical shift of 1 eV) in 38 lines counted from another element's or from a metal's Fermi level. Our marks are 25% with nine right signs in ten for each of the first two groups, and 0.5 eV for the third. By those, the first misses. Without GeO₂'s values, whose miss led us to change Ge's PAW file, the first group was 0.29 eV (26.6%) off, and the first misses. 49 more measured values have no calculated one. A measured peak's assignment to a bonding is itself often inferred, and some were measured on another shell, as Ga's and Ge's 3d. Of the shifts in the first two groups, Si's 36 were 0.20 eV (10.8%) off. As a test of the frozen core, HSE06's shifts between gas molecules were set against all-electron ΔSCF in PySCF: Si 2p was, on average over 5 shifts, 0.26 eV (12%) too large. Each value is one atom's, in one small model, and atoms of one bonding differ by a few tenths of an eV in a glass. The core is frozen but for the hole."], "members": [{"member": "a dangling bond on Si, backed by two Ge and one O, with Cl (built at H114), 0.5 Å into the amorphous SiO₂ from interface 4: Si4, bonded to the added Cl, with bonds to two Ge, one Cl and one O", "HSE06": 0.7, "r²SCAN": 0.67, "PBEsol": 0.62}, {"member": "a dangling bond on Si, backed by two Ge and one Si, with Cl (built at H116), 0.1 Å into the Si₀.₇₅Ge₀.₂₅ from interface 4: Si6, bonded to the added Cl, with bonds to two Ge, one Cl and one Si", "HSE06": 0.76, "r²SCAN": 0.74, "PBEsol": 0.72}, {"member": "a dangling bond on Si, backed by two Si and one Ge, with Cl (built at H104), 0.5 Å into the amorphous SiO₂ from interface 1: Si93, bonded to the added Cl, with bonds to two Si, one Cl and one Ge", "HSE06": 0.73, "r²SCAN": 0.71, "PBEsol": 0.67}], "agreement": {"margin": 0.1, "all methods": {"on_each_member's_sign": {"agree": 3, "disagree": 0}, "on_each_pair's_order": {"agree": 0, "disagree": 0, "too_close_to_tell": 3}}, "r²SCAN against HSE06": {"on_each_member's_sign": {"agree": 3, "disagree": 0}, "on_each_pair's_order": {"agree": 0, "disagree": 0, "too_close_to_tell": 3}, "mean_difference": -0.0233, "mean_absolute_difference_as_percent_of_the_mean_size": 3.2, "mean_absolute_difference_in_changes_between_members_as_percent_of_their_mean_size": null}, "PBEsol against HSE06": {"on_each_member's_sign": {"agree": 3, "disagree": 0}, "on_each_pair's_order": {"agree": 0, "disagree": 0, "too_close_to_tell": 3}, "mean_difference": -0.06, "mean_absolute_difference_as_percent_of_the_mean_size": 8.2, "mean_absolute_difference_in_changes_between_members_as_percent_of_their_mean_size": null}}}]}